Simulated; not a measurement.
{"property": "binding energies and charge levels of a defect pair", "host": "germanium", "formula": "Ge", "space_group": "Fd-3m", "defect": "a vacancy of Ge next to an interstitial F", "symbol": "v_Ge–F_i", "method": "The defects' values and the gaps are calculated by DFT, and not measured. The main ones are the hybrid HSE06's, with r²SCAN's beside them where those were obtained. The program is the DFT code, a plane-wave PAW code, at 420 eV, with one mean-value k-point in each supercell. In every functional the cell is held at r²SCAN's lattice, and the host's sites and the distances between them are r²SCAN's. At each charge r²SCAN relaxed many starts in the small cell (sites, bonds made or broken, spins and random moves), and the best of those in the main cell. HSE06 then relaxed the best few at the charges that might be stable, with further starts where a carrier might settle on one atom. In the main cell the lowest states' energies add r²SCAN's change from that k-point to a 2×2×2 mesh. Charged cells have Kumagai and Oba's correction (Phys. Rev. B 89, 195205), by our own code, with the static permittivity. Band edges are the perfect crystal's in the same functional, a hybrid's from a coarse mesh plus r²SCAN's change to a fine one, and they aren't shifted to the measured gap. As a check of the size, r²SCAN's lowest structures were relaxed again in the large cell. There is no spin–orbit coupling, dispersion term or vibrational energy. Each run's spin is collinear and fixed. Open shells with no net spin were tried only on dangling bonds in a covalent crystal, or where some moments had turned over by themselves. Holes on separate anions were mostly tried only with parallel spins, so their net spin is undecided.", "known_error": "Against 60 measured levels of pairs, most of them in Si and none a deep one in an oxide, this method's HSE06 missed by 0.09 eV on average and by at most 0.42, so close levels or spins may be in the wrong order, and 14 of the 60 came out metastable or at or beyond a band's edge. Against 18 measured binding energies HSE06 missed by 0.21 eV on average and by at most 0.74, nearly always binding too strongly. Other functionals' values weren't checked against measurements. Levels in wide-gap oxides and nitrides are probably less sure, since they move with the share of exact exchange. The large cell moved about 95% of r²SCAN's levels and bindings by 0.09 eV or less, though it tends to move a layered host's further. Searching 61 defects again, with three times the random moves, found a lower state in HSE06 for 5 of them, by 0.2 to 0.5 eV, and at 7 of 183 stable charges.", "definitions": "The two parts are nearest neighbours of their kinds of site, and an interstitial lies beside its partner or on an atom beside it. A binding energy is the separate parts' energy less the pair's, so it's positive where they attract. At a fixed charge the parts share it in the cheapest way that their counted states allow, which may leave a hole (h⁺) or an electron (e⁻) to the crystal. At a given Fermi level each has its own stable charge, and electrons come and go at that level. A neutral defect is the lowest of its neutral state and its charged ones with their carriers given to the crystal, at the band's edge or self-trapped. Each charge has the lowest sites, shape and spin that were found for it, so a level may join states on unlike sites. Levels are thermodynamic. Stable charges, structures and unlabelled values are HSE06's. A level at or just beyond an edge is of a localised state, and may lie inside the real gap, above all where HSE06's is too narrow. Another functional's values are for the same charges, from its own valence band, and may lie outside its own gap. They're left out where no such state was obtained in it, or its lowest isn't counted. A state isn't counted if a carrier has over 30% of its weight spread on the far half of the atoms, so shallow, hydrogen-like levels are missing, and such a donor or acceptor shows as charged across the gap. Nor is one in which the host breaks down at an extreme charge, by joining its anions with more holes than the parts bring or by further atoms leaving their sites, though most that have a milder charge's shape do count, as do most pairs with v_O at +2. Such states weren't searched in full. A state's energy is its cell's less the perfect cell's, with its electrons exchanged at the valence band's top and no reservoir for its atoms. Its nearest atoms are in Å from its middle. An atom's moment is the spin in its share of the cell, which can be a neighbour's dangling bond's. A small v is a vacancy.", "notes_with_values_in_HSE06_unless_they_name_another_method": ["Some of these results are doubtful; see the notes after them."], "band_gap_eV": {"HSE06": 0.75, "r2SCAN": 0.35}, "binding_energies": {"at_fixed_charge": [{"reaction": "v_Ge(0) + F_i(+1) → v_Ge–F_i(+1)", "binding_eV": {"HSE06": 1.71, "r2SCAN": 1.52, "r2SCAN_in_the_large_cell": 1.57}}, {"reaction": "v_Ge(-1) + F_i(+1) → v_Ge–F_i(0)", "binding_eV": {"HSE06": 1.83, "r2SCAN": 1.72, "r2SCAN_in_the_large_cell": 1.73}}, {"reaction": "v_Ge(0) + F_i(-1) → v_Ge–F_i(-1)", "binding_eV": {"HSE06": 1.58, "r2SCAN": 1.26, "r2SCAN_in_the_large_cell": 1.32}}, {"reaction": "v_Ge(-1) + F_i(-1) → v_Ge–F_i(-2)", "binding_eV": {"HSE06": 1.22, "r2SCAN": 1.02, "r2SCAN_in_the_large_cell": 1.04}}, {"reaction": "v_Ge(-2) + F_i(-1) → v_Ge–F_i(-3)", "binding_eV": {"HSE06": 0.81, "r2SCAN": 0.67, "r2SCAN_in_the_large_cell": 0.76}}], "by_fermi_level_in_HSE06": [{"fermi_level": "the valence band's top", "reaction": "v_Ge(0) + F_i(+1) → v_Ge–F_i(+1)", "binding_eV": {"HSE06": 1.71}}, {"fermi_level": "mid-gap", "reaction": "v_Ge(-2) + F_i(-1) → v_Ge–F_i(-1) + 2 e⁻", "binding_eV": {"HSE06": 1.34}}, {"fermi_level": "the conduction band's bottom", "reaction": "v_Ge(-4) + F_i(-1) → v_Ge–F_i(-3) + 2 e⁻", "binding_eV": {"HSE06": 0.61}}], "between_neutral_defects_in_HSE06": {"binding_eV": {"HSE06": 1.9}, "with_their_carriers_in_the_crystal": ["F_i(-1)"]}}, "stable_charges_in_HSE06": [1, 0, -1, -2, -3], "charge_transition_levels": [{"transition": "(+1/0)", "above_valence_band_eV": {"HSE06": 0.05, "r2SCAN": -0.09, "r2SCAN_in_the_large_cell": -0.06}, "below_conduction_band_in_HSE06_eV": 0.7}, {"transition": "(0/-1)", "above_valence_band_eV": {"HSE06": 0.32, "r2SCAN": 0.17, "r2SCAN_in_the_large_cell": 0.15}, "below_conduction_band_in_HSE06_eV": 0.43}, {"transition": "(-1/-2)", "above_valence_band_eV": {"HSE06": 0.54, "r2SCAN": 0.36, "r2SCAN_in_the_large_cell": 0.38}, "below_conduction_band_in_HSE06_eV": 0.21}, {"transition": "(-2/-3)", "above_valence_band_eV": {"HSE06": 0.73, "r2SCAN": 0.59, "r2SCAN_in_the_large_cell": 0.52}, "below_conduction_band_in_HSE06_eV": 0.01}], "parts_alone": {"v_Ge": {"stable_charges_in_HSE06": [0, -1, -2, -3, -4], "charge_transition_levels": [{"transition": "(0/-1)", "above_valence_band_eV": {"HSE06": 0.17, "r2SCAN": 0.11, "r2SCAN_in_the_large_cell": 0.1}, "below_conduction_band_in_HSE06_eV": 0.58}, {"transition": "(-1/-2)", "above_valence_band_eV": {"HSE06": 0.33, "r2SCAN": 0.24, "r2SCAN_in_the_large_cell": 0.24}, "below_conduction_band_in_HSE06_eV": 0.42}, {"transition": "(-2/-3)", "above_valence_band_eV": {"HSE06": 0.58, "r2SCAN": 0.46, "r2SCAN_in_the_large_cell": 0.39}, "below_conduction_band_in_HSE06_eV": 0.17}, {"transition": "(-3/-4)", "above_valence_band_eV": {"HSE06": 0.71, "r2SCAN": 0.59, "r2SCAN_in_the_large_cell": 0.55}, "below_conduction_band_in_HSE06_eV": 0.04}], "levels_at_or_just_beyond_an_edge_in_HSE06": [{"transition": "(+1/0)", "above_valence_band_eV": {"HSE06": -0.02, "r2SCAN": -0.18, "r2SCAN_in_the_large_cell": -0.07}, "below_conduction_band_in_HSE06_eV": 0.77}]}, "F_i": {"stable_charges_in_HSE06": [1, -1], "charge_transition_levels": [{"transition": "(+1/-1)", "above_valence_band_eV": {"HSE06": 0.12, "r2SCAN": -0.09, "r2SCAN_in_the_large_cell": -0.08}, "below_conduction_band_in_HSE06_eV": 0.63}]}}, "states": [{"method": "HSE06, with r²SCAN's change to the finer mesh in its energy", "charge": 1, "stable_for_fermi_levels_eV": [0.0, 0.05], "net_spin_μB": 0, "structure": "One F lies between the sites, with 1 Ge at 1.82 Å. A 4-fold site of Ge is empty, 1.12 Å from the F.", "energy_eV": {"HSE06": 3490.584}, "of_which_Kumagai_Oba_correction_eV": 0.004, "nearest_atoms": ["F 0.16 0.51 -0.17", "Ge 1.37 1.15 -1.36", "Ge 1.00 -1.94 1.38", "Ge -1.38 -1.94 -1.00", "Ge -1.70 1.02 1.71", "Ge -0.16 2.42 -2.76", "Ge 2.76 2.42 0.17"]}, {"method": "HSE06, with r²SCAN's change to the finer mesh in its energy", "charge": 0, "stable_for_fermi_levels_eV": [0.05, 0.32], "net_spin_μB": 1, "structure": "One F lies between the sites, with 1 Ge at 1.79 Å. A 4-fold site of Ge is empty, 1.08 Å from the F. Its largest moments, in μB, are 0.48 on Ge.", "energy_eV": {"HSE06": 3490.633}, "of_which_Kumagai_Oba_correction_eV": 0, "nearest_atoms": ["F -0.26 0.39 0.26", "Ge -1.36 1.28 1.36", "Ge 1.43 -1.82 0.83", "Ge -0.83 -1.83 -1.43", "Ge 1.70 0.97 -1.70", "Ge -2.66 2.54 -0.25", "Ge 0.26 2.54 2.66", "Ge -2.62 -0.40 2.62"], "next_state_found": {"method": "HSE06, with r²SCAN's change to the finer mesh in its energy", "higher_by_eV": {"HSE06": 0.04}, "net_spin_μB": 1, "structure": "One F lies between the sites, with 1 Ge at 1.82 Å. A 4-fold site of Ge is empty, 1.20 Å from the F. Its largest moments, in μB, are 0.22 on Ge and 0.21 on Ge."}}, {"method": "HSE06, with r²SCAN's change to the finer mesh in its energy", "charge": -1, "stable_for_fermi_levels_eV": [0.32, 0.54], "net_spin_μB": 2, "structure": "One F lies between the sites, with 1 Ge at 1.78 Å. A 4-fold site of Ge is empty, 1.14 Å from the F. Its largest moments, in μB, are 0.34 on Ge, 0.32 on Ge and 0.17 on Ge.", "energy_eV": {"HSE06": 3490.949}, "of_which_Kumagai_Oba_correction_eV": 0.114, "nearest_atoms": ["F -0.37 0.20 0.39", "Ge -1.30 1.42 1.29", "Ge 1.60 0.86 -1.63", "Ge -0.83 -1.49 -1.77", "Ge 1.76 -1.50 0.83", "Ge -2.59 -0.20 2.57", "Ge 0.38 2.70 2.51", "Ge -2.52 2.69 -0.39"], "next_state_found": {"method": "HSE06, with r²SCAN's change to the finer mesh in its energy", "higher_by_eV": {"HSE06": 0.01}, "net_spin_μB": 0, "structure": "One F lies between the sites, with 1 Ge at 1.79 Å. A 4-fold site of Ge is empty, 1.18 Å from the F."}}, {"method": "HSE06, with r²SCAN's change to the finer mesh in its energy", "charge": -2, "stable_for_fermi_levels_eV": [0.54, 0.73], "net_spin_μB": 1, "structure": "One F lies between the sites, with 1 Ge at 1.78 Å. A 4-fold site of Ge is empty, 1.21 Å from the F. Its largest moments, in μB, are 0.23 on Ge and 0.13 on Ge.", "energy_eV": {"HSE06": 3491.485}, "of_which_Kumagai_Oba_correction_eV": 0.35, "nearest_atoms": ["F -0.24 0.46 -0.32", "Ge -1.43 1.27 -1.36", "Ge -0.84 -1.66 1.53", "Ge 1.52 -1.65 -0.73", "Ge 1.57 0.65 1.59", "Ge 0.23 2.50 -2.64", "Ge -2.70 2.47 0.33", "Ge -2.66 -0.47 -2.56"]}, {"method": "HSE06, with r²SCAN's change to the finer mesh in its energy", "charge": -3, "stable_for_fermi_levels_eV": [0.73, 0.75], "net_spin_μB": 0, "structure": "One F lies between the sites, with 1 Ge at 1.77 Å. A 4-fold site of Ge is empty, 1.25 Å from the F.", "energy_eV": {"HSE06": 3492.22}, "of_which_Kumagai_Oba_correction_eV": 0.698, "nearest_atoms": ["F -0.42 -0.40 -0.23", "Ge -1.31 -1.32 -1.45", "Ge 1.58 1.56 -0.76", "Ge -0.63 1.69 1.41", "Ge 1.71 -0.65 1.41", "Ge -2.56 -2.57 0.22", "Ge -2.49 0.42 -2.68", "Ge 0.44 -2.50 -2.67"]}], "search": {"charges_tried": [-5, -4, -3, -2, -1, 0, 1, 2, 3], "r2SCAN_relaxations_in_the_small_cell": 585, "r2SCAN_relaxations_in_the_main_cell": 67, "HSE06_relaxations": 12}, "host_crystal": {"lattice": "relaxed in r²SCAN", "primitive_cell_Å": ["0.0000 2.8377 -2.8377", "-2.8373 -2.8377 0.0000", "0.0000 2.8377 2.8377"], "atoms_Å": ["Ge -2.1280 0.7094 -2.1283", "Ge -0.7093 2.1283 2.1283"], "static_permittivity_in_r2SCAN_xx_yy_zz": [17.6, 17.6, 17.6], "supercells": {"small": {"atoms": 64, "nearest_image_Å": 11.3}, "main": {"atoms": 216, "nearest_image_Å": 17.0, "matrix": [[3, 6, 3], [3, 0, 3], [3, 0, -3]], "k_point": [0.23, -0.23, -0.25]}, "large": {"atoms": 440, "nearest_image_Å": 23.7}}}, "notes_on_the_results": {"notes_with_values_in_HSE06_unless_they_name_another_method": ["v_Ge–F_i(-1) has another spin within 0.1 eV, so its spin is undecided.", "v_Ge(0) has another spin within 0.1 eV, so its spin is undecided.", "v_Ge(-1) has another spin within 0.1 eV, so its spin is undecided.", "v_Ge(-2) has another spin within 0.1 eV, so its spin is undecided."]}, "run_times": ["search of many r²SCAN relaxations, four at a time, in the small cell, 14 runs (63 to 65 atoms): 1,520 to 2,869 s each on 16 vCPUs (AMD EPYC).", "r²SCAN relaxation, in the main cell: 79 s on 32 vCPUs (AMD EPYC).", "r²SCAN relaxation, in the main cell, 67 runs: 6 to 29 s each on one H100.", "HSE06 band edges, in the primitive cell (2 atoms): 10 s on 32 vCPUs (AMD EPYC).", "r²SCAN band edges, in the primitive cell, 2 runs (2 atoms): 6 to 20 s each on 32 vCPUs (AMD EPYC).", "HSE06 relaxation, in the main cell, 13 runs: 16 to 129 s each on one H100.", "r²SCAN single point, in the main cell on 2×2×2 k-points: 239 s on 32 vCPUs (AMD EPYC).", "r²SCAN single point, in the main cell on 2×2×2 k-points, 16 runs: 11 to 22 s each on one H100.", "r²SCAN single point, in the main cell, 7 runs: 5 to 8 s each on one H100.", "r²SCAN relaxation, in the large cell, 6 runs: 14 to 48 s each on one H100."]}